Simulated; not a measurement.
{"formula": "CsLuMo2O8", "space_group": "P-3m1", "property": "Bader charges", "method": {"name": "r²SCAN, with Bader's analysis of the density", "program": "our DFT code", "known_error": "In our tests on over 100 crystals, our DFT code's and VASP's mean charges of an element differed by 0.01 e in the median, and by about 0.3 e at most, in perchlorates, where our DFT code's match a calculation with all the electrons."}, "notes": ["Sites are numbered by element in the order of the structure's list, and are given only where an element's atoms differ by 0.05 e or more.", "A Bader charge is not an oxidation state: in a salt it's usually smaller, and in an alloy it also counts how the atoms share the space.", "Our own script averages the atoms' charges, and gives any maximum of the density on a bond between two like atoms of a non-metal or metalloid to those atoms.", "The remaining notes are on the crystal's structure and ground state.", "In a wide-gap oxide of Ti, V, Nb, Ta, Mo or W, the gap in r²SCAN is typically 0 to 15% below the measured edge of absorption, by our tests."], "caution": "The crystal's structure or ground state is in some doubt; see the notes after the results.", "structure": {"cell": {"a": 5.954, "c": 8.151}, "sites": [["Cs", "1a", 0, 0, 0], ["Lu", "1b", 0, 0, 0.5], ["Mo", "2d", "1/3", "2/3", 0.2686], ["O", "2d", "1/3", "2/3", 0.0574], ["O", "6i", 0.1696, 0.8304, 0.3379]], "relaxed_in": "r²SCAN", "starting_structure": "a calculated one from the Materials Project"}, "values": {"mean_charges_e": {"Cs": 0.91, "Lu": 2.31, "Mo": 2.73, "O": -1.09}, "charges_of_unlike_sites_e": {"O1": -0.96, "O2": -1.13}, "mean_basin_volumes_Å3": {"Cs": 36.4, "Lu": 12.0, "Mo": 11.6, "O": 19.6}}, "ground_state": {"method": "r²SCAN", "program": "our DFT code", "energy_above_hull_meV_per_atom": 8, "magnetic_order": "none"}, "notes_on_the_results": {"notes": ["The basins leave out 9% of the cell, where the density is under 0.001 electrons per bohr³.", "The remaining notes are on the crystal's structure and ground state.", "The crystal lies 8 meV per atom above another structure of this formula, one built by analogy with a form of CsTmMo₂O₈, in space group P2/c."]}, "run_times": {"this_property": ["Our DFT code, r²SCAN single point with Bader charges (12 atoms, 240 k-points): 27 s on 4 vCPUs (Intel Xeon)."]}}